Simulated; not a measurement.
{"formula": "C10H10N4", "space_group": "P-1", "property": "spin–orbit splittings at the band edges", "method": {"name": "r²SCAN with spin–orbit coupling", "program": "dft", "known_error": "In our tests on 11 semiconductors with no atom heavier than tellurium, r²SCAN's split-off energies were typically 5% under the measured ones (in Carrier and Wei, arXiv:cond-mat/0403409), while its gaps are usually too narrow, and its spin splittings have had only one test against measurement (Sakano et al., arXiv:1205.3005)."}, "notes": ["The bands, and so the gap, were made self-consistent with spin–orbit coupling, with no atom moved.", "The crystal has an inversion, which with time reversal keeps every level twofold, so no band's spins are split.", "Coordinates of k are in the reciprocal axes of the conventional cell.", "The remaining notes are on the crystal's structure and ground state.", "In a crystal of molecules, the gap in r²SCAN+rVV10 was typically 35 to 45% narrower than by G₀W₀ in our tests."], "values": {"r²SCAN_gap_without_the_coupling_eV": 2.64, "r²SCAN_gap_with_the_coupling_eV": 2.63, "valence_top_at": "near k = (0.42, 0.04, −0.25)", "conduction_bottom_at": "zone-boundary point k = (0.5, −0.5, 0.5)", "valence_spin_splitting_meV": 0, "valence_spin_splitting_coefficient_α_eV_Å": 0, "conduction_spin_splitting_meV": 0, "conduction_spin_splitting_coefficient_α_eV_Å": 0}, "structure": {"cell": {"a": 6.826, "b": 6.999, "c": 9.253, "alpha": 93.97, "beta": 90.49, "gamma": 107}, "sites": [["C", "2i", -0.0061, 0.1287, 0.3133], ["C", "2i", 0.0017, 0.2821, 0.9302], ["C", "2i", 0.0751, 0.8424, 0.822], ["C", "2i", 0.0662, 0.2452, 0.076], ["C", "2i", 0.0919, 0.4104, 0.7115], ["C", "2i", 0.2035, 0.7769, 0.1155], ["C", "2i", 0.2031, 0.1887, 0.3435], ["C", "2i", 0.2483, 0.7411, 0.2563], ["C", "2i", 0.274, 0.2997, 0.1178], ["C", "2i", 0.4636, 0.8073, 0.3156], ["H", "2i", 0.1121, 0.9354, 0.6044], ["H", "2i", 0.1922, 0.5567, 0.5323], ["H", "2i", 0.2382, 0.8849, 0.8465], ["H", "2i", 0.2622, 0.1708, 0.4493], ["H", "2i", 0.3262, 0.8496, 0.0469], ["H", "2i", 0.3798, 0.5819, 0.6718], ["H", "2i", 0.389, 0.3692, 0.0422], ["H", "2i", 0.4749, 0.7326, 0.4133], ["H", "2i", 0.4305, 0.227, 0.763], ["H", "2i", 0.4887, 0.0303, 0.6579], ["N", "2i", 0.1027, 0.6492, 0.344], ["N", "2i", 0.15, 0.3764, 0.8443], ["N", "2i", 0.2383, 0.5105, 0.6257], ["N", "2i", 0.3419, 0.2727, 0.2481]], "relaxed_in": "r²SCAN+rVV10", "starting_structure": "a measured one from the Crystallography Open Database"}, "ground_state": {"method": "r²SCAN+rVV10", "program": "dft", "energy_above_hull_meV_per_atom": 159, "magnetic_order": "none"}, "notes_on_the_results": {"notes": ["Without the coupling, neither edge is a threefold level that lies clear of the other bands, so no split-off energy is given.", "The remaining notes are on the crystal's structure and ground state.", "Its volume ends 5% smaller than in the measured structure from which it began. The calculation leaves out thermal and zero-point expansion."]}, "run_times": {"this_property": ["r²SCAN single point, 2 runs (48 atoms): 10 s (24 k-points) and 30 s (100 k-points) on 16 vCPUs (Intel Xeon).", "r²SCAN single point with band energies, 2 runs (48 atoms, 24 k-points): 7 s (bands at 45 k-points) and 19 s (bands at 106 k-points) on 16 vCPUs.", "r²SCAN+SOC single point with band energies (48 atoms, 24 k-points, with a search for the band edges over many further k-points): 10 s on 16 vCPUs (AMD EPYC).", "Together these used 20 vCPU-minutes."]}}